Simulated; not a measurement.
{"material": "amorphous Hf₀.₆Mg₀.₄O₁.₆ on monolayer MoTe₂", "family": "amorphous insulators on monolayer channels", "design": {"channel": "MoTe2", "host": "Hf", "guest": "Mg", "share": 0.4, "nitrogen": 0}, "what": "one periodic stack of amorphous Hf₀.₆Mg₀.₄O₁.₆ and monolayer MoTe₂, with two interfaces", "formula": "Hf34Mg23Mo12H8O95Te24", "method": "A stack is periodic, with one perfect trigonal prismatic sheet of 12 formula units between the two faces of a film of the insulator. The film was melted and quenched alone by the learned potential PET-MAD, with every mass set to 25 u, and four hydrogens on each face, which extra anions balance (two H₂O in an oxide). Restraints kept it within 21 Å, the anions apart, and each hydrogen on an anion near its face. That potential, with D3's dispersion, laid the sheet on the film and set the stack's height. Then r²SCAN+rVV10 relaxed its atoms for up to about eight steps at Γ, and r²SCAN at one other k-point lined up the sheet and the film's middle by the potentials at their atoms. The insulator's edges are medians over 6 cells of the glass alone, which PET-MAD quenched and r²SCAN relaxed. They are from PBE0 with 1/ε∞ of exact exchange, in one snapshot of PET-MAD's zero-point and 300 K vibrations. The sheet is cut from the 2H crystal, as r²SCAN+rVV10 relaxes that. Its edges are the free sheet's in HSE06, each moved as spin–orbit coupling moves r²SCAN's. The code is our DFT code, but for the crystal, the spin–orbit shifts and the glass's ε∞, which are VASP's.", "check_against_measurements": {"summary": "This method failed its check, against 20 barriers for holes by photoemission on MoS₂ and WS₂ of one or more layers. A change of insulator was 1.31 eV off (root mean square), where 0.5 was allowed and predicting no change gives 1.28. The values were 1.0 eV off, and the worst, one each of TiO₂ and ZnO, 2.5 eV. Three changes of channel on silica were 0.95 eV off, against 0.57. Six conduction edges by internal photoemission were from 0.4 eV too low to 1.4 eV too high. These figures are from before hydrogen was tethered to the anions in the melt. The channel's gap, which the barrier for electrons subtracts, is unchecked, as are the density, the permittivity and the bonds.", "properties": {}}, "caveats": ["The barriers rest on the dipoles of the film's faces, which the potential and the assumed amount of hydrogen set, and the standard errors leave that out. The potential feels no long-range field, and nothing keeps a film unpolarised. So a stack's barriers are for the film's middle, between faces whose own can differ by 2 eV. An insulator that is grown on a sheet may meet it quite differently, and its screening of the sheet's gap isn't included.", "A stack has a gap if r²SCAN gives it over 0.3 eV at its one k-point. The others are averaged in, and the mean is unsound if they are the majority.", "By our own rule, a cell is partly crystallised if its cations' strongest Bragg peak is over half a perfect crystal's. Glassy ones have 0.15 to 0.4 of it, and some lie between.", "The hybrid's gaps of these glasses can miss those of real films by about 2 eV either way. Silica's is 9.9 eV against a measured 8.9 (Afanas'ev and Stesmans, 2000).", "The quick quench leaves defects in some films, such as molecules of water, or silicon with under four anions."], "this_stack": {"electron_barrier_ev": 2.55, "hole_barrier_ev": 2.315, "r2scan_gap_at_one_k_point_ev": 1.484}, "mean_of_all_stacks": {"electron_barrier_ev": 2.439, "hole_barrier_ev": 2.426, "percent_with_a_gap": 100.0}, "partly_crystallised": false, "strongest_bragg_peak_of_the_cations": 0.214, "closest_pair_across_without_hydrogen": {"atoms": "Te–O", "angstrom": 2.96}, "hydrogens_on_no_anion": 0, "quench_ps": 15.3, "structure_from_learned_potential": {"lattice_angstrom": [[12.271, 0.0, 0.0], [-6.135, 10.627, 0.0], [0.0, 0.0, 24.12]], "sites_fractional": [["Mo", 0.1885, 0.6863, 0.0858], ["Te", 0.8535, 0.3535, 0.0108], ["Te", 0.8537, 0.3553, 0.1574], ["Mo", 0.3563, 0.0195, 0.0855], ["Te", 0.0228, 0.6857, 0.012], ["Te", 0.0209, 0.6858, 0.1604], ["Mo", 0.1863, 0.1879, 0.0856], ["Te", 0.8526, 0.8524, 0.0121], ["Te", 0.8521, 0.8521, 0.1597], ["Mo", 0.3525, 0.5187, 0.0847], ["Te", 0.0209, 0.1875, 0.0104], ["Te", 0.0188, 0.1866, 0.1604], ["Mo", 0.5186, 0.8513, 0.0835], ["Te", 0.187, 0.5199, 0.0104], ["Te", 0.1868, 0.5189, 0.1597], ["Mo", 0.5197, 0.3523, 0.0853], ["Te", 0.1881, 0.0188, 0.0133], ["Te", 0.1863, 0.019, 0.1586], ["Mo", 0.6845, 0.6844, 0.0853], ["Te", 0.3533, 0.3521, 0.0104], ["Te", 0.3533, 0.3534, 0.1599], ["Mo", 0.8544, 0.0206, 0.0849], ["Te", 0.5188, 0.6838, 0.0096], ["Te", 0.5164, 0.6861, 0.1589], ["Mo", 0.6856, 0.1853, 0.0847], ["Te", 0.3527, 0.8523, 0.01], ["Te", 0.3551, 0.8527, 0.16], ["Mo", 0.8537, 0.5218, 0.0851], ["Te", 0.5202, 0.1862, 0.0103], ["Te", 0.5207, 0.1863, 0.1602], ["Mo", 0.0187, 0.8504, 0.0859], ["Te", 0.6863, 0.5182, 0.011], ["Te", 0.6863, 0.5194, 0.16], ["Mo", 0.0213, 0.3536, 0.085], ["Te", 0.687, 0.0195, 0.01], ["Te", 0.6847, 0.0156, 0.1573], ["Hf", 0.0155, 0.53, 0.4516], ["O", 0.941, 0.4827, 0.3696], ["O", 0.7127, 0.1911, 0.5086], ["Mg", 0.3662, 0.2351, 0.714], ["O", 0.1208, 0.2988, 0.3519], ["O", 0.8806, 0.4838, 0.646], ["O", 0.7191, 0.4007, 0.3098], ["O", 0.0167, 0.5045, 0.7376], ["Mg", 0.4791, 0.3621, 0.8502], ["O", 0.1303, 0.5748, 0.5219], ["Hf", 0.5885, 0.493, 0.7105], ["Hf", 0.3578, 0.9884, 0.608], ["Hf", 0.7437, 0.5972, 0.8466], ["O", 0.3588, 0.0703, 0.6912], ["Mg", 0.198, 0.677, 0.7061], ["Hf", 0.9124, 0.5919, 0.7198], ["O", 0.7612, 0.7757, 0.8481], ["O", 0.75, 0.1844, 0.2552], ["O", 0.9368, 0.6804, 0.5697], ["Hf", 0.4759, 0.3534, 0.5818], ["O", 0.3624, 0.6144, 0.5218], ["Mg", 0.0159, 0.1232, 0.3285], ["O", 0.4406, 0.871, 0.5881], ["Hf", 0.2746, 0.8631, 0.4613], ["O", 0.1708, 0.4797, 0.8222], ["O", 0.3195, 0.6179, 0.7242], ["O", 0.0524, 0.0258, 0.5513], ["Hf", 0.4221, 0.9938, 0.7479], ["O", 0.877, 0.6097, 0.797], ["O", 0.8124, 0.6882, 0.3732], ["O", 0.156, 0.5143, 0.4089], ["Hf", 0.5791, 0.8473, 0.4334], ["O", 0.5982, 0.6641, 0.2926], ["O", 0.297, 0.4246, 0.4453], ["O", 0.345, 0.1932, 0.8814], ["O", 0.5673, 0.5251, 0.8918], ["Mg", 0.3258, 0.6045, 0.4413], ["O", 0.6518, 0.9691, 0.6327], ["O", 0.0762, 0.7514, 0.7066], ["Hf", 0.0785, 0.037, 0.4608], ["Hf", 0.7816, 0.6747, 0.4578], ["Hf", 0.0412, 0.1362, 0.7216], ["O", 0.1968, 0.1091, 0.7717], ["O", 0.2007, 0.1712, 0.6773], ["O", 0.6879, 0.3119, 0.4172], ["Hf", 0.5092, 0.8251, 0.6701], ["O", 0.4575, 0.4614, 0.5241], ["O", 0.2157, 0.8145, 0.5594], ["O", 0.695, 0.6893, 0.5294], ["O", 0.6746, 0.1953, 0.712], ["O", 0.8376, 0.2171, 0.3525], ["O", 0.272, 0.6707, 0.3117], ["O", 0.6064, 0.5246, 0.429], ["Mg", 0.9958, 0.5593, 0.5796], ["Mg", 0.1128, 0.3332, 0.4302], ["O", 0.2775, 0.9565, 0.2868], ["O", 0.6803, 0.4342, 0.5725], ["Mg", 0.4082, 0.9511, 0.331], ["Hf", 0.2816, 0.6845, 0.5725], ["O", 0.0475, 0.2065, 0.8046], ["O", 0.7162, 0.7992, 0.423], ["O", 0.0976, 0.293, 0.5445], ["O", 0.4281, 0.31, 0.3665], ["O", 0.8349, 0.9957, 0.3204], ["O", 0.8913, 0.4215, 0.5267], ["O", 0.7888, 0.6525, 0.6822], ["O", 0.8557, 0.2738, 0.6203], ["O", 0.9517, 0.3101, 0.4563], ["O", 0.7099, 0.9578, 0.8256], ["Hf", 0.4378, 0.6847, 0.3071], ["O", 0.3076, 0.371, 0.6057], ["Hf", 0.6603, 0.301, 0.788], ["Hf", 0.0174, 0.3623, 0.7846], ["O", 0.8466, 0.0843, 0.7248], ["O", 0.9961, 0.1332, 0.6395], ["Hf", 0.6362, 0.7822, 0.797], ["Mg", 0.8254, 0.1046, 0.6446], ["Hf", 0.1569, 0.4847, 0.3252], ["O", 0.9862, 0.9428, 0.7202], ["O", 0.3951, 0.7971, 0.4471], ["O", 0.528, 0.3258, 0.6601], ["Mg", 0.5167, 0.6299, 0.5598], ["O", 0.634, 0.8818, 0.5131], ["O", 0.9256, 0.0518, 0.4682], ["O", 0.3523, 0.8576, 0.6799], ["Hf", 0.4308, 0.3747, 0.4451], ["O", 0.8968, 0.7093, 0.9023], ["Hf", 0.8548, 0.3565, 0.3062], ["Hf", 0.1538, 0.943, 0.7151], ["Mg", 0.005, 0.4147, 0.6646], ["Mg", 0.8201, 0.8347, 0.6857], ["O", 0.3198, 0.4886, 0.3007], ["O", 0.1093, 0.7154, 0.4428], ["O", 0.2549, 0.9138, 0.7771], ["Hf", 0.9179, 0.2635, 0.5374], ["O", 0.8239, 0.2694, 0.8028], ["O", 0.4063, 0.4513, 0.7231], ["Mg", 0.7715, 0.2011, 0.4269], ["O", 0.1812, 0.956, 0.492], ["Mg", 0.7945, 0.511, 0.3752], ["Mg", 0.3526, 0.1228, 0.5006], ["O", 0.1656, 0.9387, 0.6288], ["O", 0.6467, 0.7899, 0.7119], ["O", 0.0654, 0.0323, 0.89], ["Mg", 0.2776, 0.4282, 0.5302], ["O", 0.5549, 0.114, 0.8042], ["Mg", 0.6231, 0.6375, 0.3693], ["Mg", 0.2912, 0.3229, 0.327], ["Mg", 0.3341, 0.5052, 0.664], ["O", 0.5277, 0.875, 0.315], ["Hf", 0.1893, 0.1877, 0.8388], ["O", 0.5434, 0.9232, 0.7455], ["Mg", 0.2065, 0.0136, 0.3437], ["Hf", 0.7151, 0.0814, 0.7741], ["O", 0.0465, 0.9944, 0.3786], ["Hf", 0.6966, 0.049, 0.3217], ["O", 0.2517, 0.1918, 0.4617], ["Hf", 0.337, 0.5241, 0.7896], ["O", 0.4772, 0.6711, 0.3863], ["Hf", 0.1564, 0.1852, 0.5988], ["O", 0.6657, 0.0187, 0.4071], ["O", 0.5038, 0.3161, 0.7702], ["Hf", 0.7066, 0.3579, 0.4966], ["O", 0.1861, 0.1458, 0.2958], ["O", 0.7232, 0.4271, 0.7224], ["Hf", 0.8239, 0.9216, 0.5292], ["O", 0.8385, 0.8363, 0.6033], ["O", 0.022, 0.4276, 0.2698], ["O", 0.3205, 0.3671, 0.8316], ["O", 0.8145, 0.0754, 0.5588], ["Hf", 0.7623, 0.6354, 0.5983], ["O", 0.6383, 0.5974, 0.7801], ["O", 0.3104, 0.9694, 0.3952], ["Hf", 0.6072, 0.0248, 0.5581], ["O", 0.8333, 0.5421, 0.4598], ["O", 0.0747, 0.3286, 0.7121], ["O", 0.5646, 0.1105, 0.3265], ["O", 0.1501, 0.5781, 0.6313], ["O", 0.5616, 0.135, 0.6072], ["Mg", 0.8587, 0.8754, 0.3664], ["O", 0.6701, 0.4037, 0.8531], ["Hf", 0.7019, 0.3095, 0.6499], ["O", 0.9298, 0.8408, 0.4881], ["O", 0.3318, 0.1637, 0.5793], ["Mg", 0.5689, 0.2648, 0.351], ["O", 0.5083, 0.2902, 0.4987], ["O", 0.4693, 0.6705, 0.828], ["O", 0.4251, 0.6652, 0.6224], ["O", 0.4208, 0.0114, 0.5196], ["Mg", 0.9071, 0.8729, 0.8898], ["Hf", 0.068, 0.8617, 0.5586], ["O", 0.5742, 0.5477, 0.6261], ["H", 0.1981, 0.1317, 0.2575], ["H", 0.6701, 0.1779, 0.2463], ["H", 0.2793, 0.97, 0.2477], ["H", 0.6354, 0.6443, 0.2622], ["H", 0.5286, 0.5766, 0.8894], ["H", 0.3587, 0.1229, 0.8845], ["H", 0.1154, 0.0266, 0.92], ["H", 0.9645, 0.6914, 0.9]]}, "structure_after_r2scan": {"lattice_angstrom": [[12.271, 0.0, 0.0], [-6.135, 10.627, 0.0], [0.0, 0.0, 24.12]], "sites_fractional": [["Mo", 0.1979, 0.6996, 0.0842], ["Te", 0.8639, 0.3656, 0.0083], ["Te", 0.8618, 0.3652, 0.1566], ["Mo", 0.3695, 0.031, 0.0833], ["Te", 0.0334, 0.697, 0.0091], ["Te", 0.0311, 0.6967, 0.1601], ["Mo", 0.1955, 0.2015, 0.0838], ["Te", 0.8629, 0.8637, 0.0101], ["Te", 0.8619, 0.863, 0.158], ["Mo", 0.3651, 0.5296, 0.0826], ["Te", 0.0309, 0.2001, 0.008], ["Te", 0.0284, 0.1979, 0.1596], ["Mo", 0.5264, 0.8587, 0.0809], ["Te", 0.1962, 0.5307, 0.0096], ["Te", 0.1979, 0.5303, 0.1575], ["Mo", 0.5269, 0.3599, 0.0829], ["Te", 0.198, 0.0303, 0.0126], ["Te", 0.1974, 0.0308, 0.1555], ["Mo", 0.6933, 0.6972, 0.0829], ["Te", 0.3622, 0.3626, 0.0076], ["Te", 0.3637, 0.3642, 0.1585], ["Mo", 0.8671, 0.0324, 0.0829], ["Te", 0.5284, 0.6942, 0.0062], ["Te", 0.5263, 0.6967, 0.1574], ["Mo", 0.6953, 0.1985, 0.0824], ["Te", 0.3621, 0.8628, 0.0072], ["Te", 0.3667, 0.8638, 0.1582], ["Mo", 0.8667, 0.5335, 0.0835], ["Te", 0.5304, 0.197, 0.0069], ["Te", 0.5309, 0.1972, 0.1586], ["Mo", 0.0271, 0.8584, 0.0839], ["Te", 0.6969, 0.5292, 0.0098], ["Te", 0.6952, 0.5301, 0.1569], ["Mo", 0.0282, 0.3624, 0.0838], ["Te", 0.6973, 0.0306, 0.0083], ["Te", 0.6938, 0.0255, 0.1541], ["Hf", 0.0147, 0.5296, 0.4524], ["O", 0.9423, 0.4809, 0.369], ["O", 0.7107, 0.1882, 0.5091], ["Mg", 0.3638, 0.234, 0.7149], ["O", 0.117, 0.2968, 0.3526], ["O", 0.8793, 0.4825, 0.6463], ["O", 0.7183, 0.3986, 0.3095], ["O", 0.0138, 0.5019, 0.7378], ["Mg", 0.4777, 0.3616, 0.8506], ["O", 0.1285, 0.5738, 0.5223], ["Hf", 0.5852, 0.4906, 0.711], ["Hf", 0.3559, 0.9871, 0.6085], ["Hf", 0.7416, 0.5958, 0.8468], ["O", 0.3567, 0.0693, 0.6919], ["Mg", 0.1955, 0.6766, 0.7068], ["Hf", 0.9104, 0.5901, 0.72], ["O", 0.7598, 0.7753, 0.8476], ["O", 0.7487, 0.1824, 0.2548], ["O", 0.9335, 0.6769, 0.5693], ["Hf", 0.4734, 0.3486, 0.5824], ["O", 0.3601, 0.6113, 0.5224], ["Mg", 0.0143, 0.121, 0.3292], ["O", 0.4385, 0.8679, 0.5884], ["Hf", 0.2736, 0.8618, 0.4617], ["O", 0.1679, 0.478, 0.8225], ["O", 0.3189, 0.6198, 0.7252], ["O", 0.0487, 0.0225, 0.5519], ["Hf", 0.4209, 0.9938, 0.7483], ["O", 0.8722, 0.603, 0.7974], ["O", 0.8114, 0.686, 0.3736], ["O", 0.1545, 0.5124, 0.4107], ["Hf", 0.5775, 0.8449, 0.4336], ["O", 0.5925, 0.6571, 0.2929], ["O", 0.2966, 0.4223, 0.445], ["O", 0.3443, 0.1921, 0.8812], ["O", 0.5656, 0.5252, 0.8927], ["Mg", 0.3252, 0.6023, 0.442], ["O", 0.6488, 0.9675, 0.6337], ["O", 0.0731, 0.7507, 0.7073], ["Hf", 0.0763, 0.0345, 0.4617], ["Hf", 0.7815, 0.6727, 0.4581], ["Hf", 0.0391, 0.1345, 0.7223], ["O", 0.1967, 0.1098, 0.7725], ["O", 0.1973, 0.1648, 0.6778], ["O", 0.6863, 0.3093, 0.4175], ["Hf", 0.5061, 0.8223, 0.6709], ["O", 0.4548, 0.4573, 0.525], ["O", 0.2132, 0.8117, 0.5598], ["O", 0.6932, 0.6862, 0.5295], ["O", 0.6689, 0.1912, 0.7124], ["O", 0.8348, 0.2153, 0.3527], ["O", 0.2698, 0.6696, 0.3136], ["O", 0.6053, 0.5214, 0.4298], ["Mg", 0.9937, 0.5573, 0.5799], ["Mg", 0.1108, 0.3321, 0.4309], ["O", 0.27, 0.9477, 0.2887], ["O", 0.6774, 0.4285, 0.5736], ["Mg", 0.4051, 0.9463, 0.3314], ["Hf", 0.2799, 0.6824, 0.573], ["O", 0.0463, 0.2061, 0.8048], ["O", 0.7142, 0.7962, 0.4238], ["O", 0.0944, 0.2893, 0.5447], ["O", 0.4262, 0.3075, 0.3672], ["O", 0.833, 0.9934, 0.3204], ["O", 0.8895, 0.4187, 0.5274], ["O", 0.7873, 0.6505, 0.6828], ["O", 0.8525, 0.2707, 0.6211], ["O", 0.9488, 0.3066, 0.4569], ["O", 0.7073, 0.9565, 0.8261], ["Hf", 0.4344, 0.6808, 0.3085], ["O", 0.3042, 0.367, 0.6066], ["Hf", 0.6595, 0.301, 0.7887], ["Hf", 0.0158, 0.3606, 0.7845], ["O", 0.8453, 0.086, 0.7258], ["O", 0.9943, 0.1318, 0.6404], ["Hf", 0.6333, 0.7809, 0.7973], ["Mg", 0.8233, 0.1021, 0.6453], ["Hf", 0.1523, 0.4838, 0.3264], ["O", 0.9838, 0.9417, 0.7216], ["O", 0.3933, 0.7954, 0.447], ["O", 0.5234, 0.3231, 0.661], ["Mg", 0.5138, 0.6255, 0.5608], ["O", 0.6306, 0.8793, 0.5132], ["O", 0.9215, 0.0466, 0.4684], ["O", 0.3509, 0.8578, 0.6798], ["Hf", 0.4298, 0.3718, 0.4459], ["O", 0.8985, 0.7101, 0.9013], ["Hf", 0.8534, 0.3539, 0.3057], ["Hf", 0.1529, 0.9439, 0.7154], ["Mg", 0.0031, 0.413, 0.665], ["Mg", 0.8184, 0.8313, 0.6864], ["O", 0.3152, 0.4863, 0.3018], ["O", 0.1074, 0.7147, 0.4432], ["O", 0.2537, 0.9144, 0.7774], ["Hf", 0.9146, 0.2598, 0.5377], ["O", 0.8219, 0.2689, 0.8029], ["O", 0.4029, 0.4498, 0.7236], ["Mg", 0.7696, 0.1981, 0.4271], ["O", 0.1787, 0.9534, 0.4926], ["Mg", 0.794, 0.5086, 0.375], ["Mg", 0.3507, 0.1196, 0.5006], ["O", 0.1629, 0.936, 0.6293], ["O", 0.644, 0.787, 0.7123], ["O", 0.066, 0.0328, 0.89], ["Mg", 0.2755, 0.4243, 0.5304], ["O", 0.5536, 0.1138, 0.8049], ["Mg", 0.6216, 0.6347, 0.37], ["Mg", 0.2885, 0.3219, 0.3286], ["Mg", 0.3265, 0.5008, 0.6648], ["O", 0.5275, 0.8717, 0.3149], ["Hf", 0.189, 0.1888, 0.8391], ["O", 0.5411, 0.9214, 0.746], ["Mg", 0.2053, 0.0122, 0.3452], ["Hf", 0.7122, 0.0805, 0.775], ["O", 0.0447, 0.9922, 0.3795], ["Hf", 0.6945, 0.0467, 0.3217], ["O", 0.2496, 0.1896, 0.4631], ["Hf", 0.3348, 0.5238, 0.7901], ["O", 0.4759, 0.6687, 0.3874], ["Hf", 0.1535, 0.1813, 0.5994], ["O", 0.6639, 0.0156, 0.407], ["O", 0.5029, 0.3165, 0.7706], ["Hf", 0.705, 0.3548, 0.4969], ["O", 0.1856, 0.1448, 0.297], ["O", 0.7208, 0.4241, 0.7221], ["Hf", 0.821, 0.9185, 0.5295], ["O", 0.8363, 0.8329, 0.604], ["O", 0.021, 0.4252, 0.2694], ["O", 0.3196, 0.3681, 0.8325], ["O", 0.812, 0.0717, 0.5595], ["Hf", 0.76, 0.6329, 0.5987], ["O", 0.6354, 0.5952, 0.7807], ["O", 0.3116, 0.9719, 0.3968], ["Hf", 0.6043, 0.0212, 0.5587], ["O", 0.8322, 0.5391, 0.4599], ["O", 0.0774, 0.3299, 0.7123], ["O", 0.5616, 0.1066, 0.3261], ["O", 0.149, 0.5762, 0.632], ["O", 0.5583, 0.1329, 0.6075], ["Mg", 0.857, 0.8731, 0.3669], ["O", 0.6674, 0.402, 0.8542], ["Hf", 0.6987, 0.3066, 0.6503], ["O", 0.9285, 0.8383, 0.4888], ["O", 0.3288, 0.1596, 0.5795], ["Mg", 0.5678, 0.2622, 0.351], ["O", 0.5067, 0.2868, 0.499], ["O", 0.467, 0.6694, 0.829], ["O", 0.4221, 0.6616, 0.6236], ["O", 0.4183, 0.008, 0.5198], ["Mg", 0.9084, 0.8735, 0.8877], ["Hf", 0.0654, 0.8583, 0.559], ["O", 0.5729, 0.5448, 0.6264], ["H", 0.2024, 0.1301, 0.2594], ["H", 0.6682, 0.1761, 0.2469], ["H", 0.2422, 0.9198, 0.2518], ["H", 0.6263, 0.6316, 0.263], ["H", 0.5262, 0.5762, 0.8891], ["H", 0.3574, 0.1211, 0.8826], ["H", 0.118, 0.0268, 0.9191], ["H", 0.9664, 0.6939, 0.8944]]}, "definitions": "The barrier for holes is the channel's valence edge less the insulator's, and that for electrons is the insulator's conduction edge less the channel's. By our own rule, the glass's valence edge passes over one filled level for every 20 anions, which in oxides usually puts it 0.2 to 0.7 eV under the highest, and with nitrogen can put it further. Its conduction edge passes over up to as many empty levels that are spread over fewer than ten atoms.", "run_times": ["r²SCAN and HSE06 on the channel in our DFT code, 2 runs (3 to 12 atoms): 17 to 235 s each on 16 vCPUs (AMD EPYC, Intel Xeon).", "melt, quench and vibrations of the glass with PET-MAD, 6 runs (104 atoms): 1,534 to 2,556 s each on 4 vCPUs (AMD EPYC).", "r²SCAN relaxation of the glass in our DFT code, 6 runs (104 atoms): 89 to 651 s each on 16 vCPUs (AMD EPYC, Intel Xeon).", "levels of the glass in our DFT code, once with HSE06 and twice with dielectric-dependent PBE0, 6 runs (104 atoms): 507 to 1,567 s each on 16 vCPUs (AMD EPYC, Intel Xeon).", "melt and quench of the film with PET-MAD, 16 runs (160 atoms): 1,097 to 3,594 s each on 4 vCPUs (AMD EPYC, Intel Xeon).", "relaxation of the sheet on the film with PET-MAD and D3, 16 runs (196 atoms): 483 to 743 s each on 4 vCPUs (AMD EPYC).", "r²SCAN+rVV10 relaxation of the stack in our DFT code, 16 runs (196 atoms): 129 to 332 s each on 16 vCPUs (AMD EPYC, Intel Xeon)."]}